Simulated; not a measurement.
{"formula": "Ba6PtAu2", "space_group": "P2_1/c", "property": "electric field gradients and quadrupole couplings", "method": {"name": "r²SCAN", "program": "dft", "known_error": "These runs use's own PAW data, which differ from the ground state's."}, "notes": ["The gradients are for atoms at rest. Vzz is the tensor's principal value of largest size. A coupling is the size of eQVzz/h, for the isotope's tabulated quadrupole moment Q (Stone, IAEA, INDC(NDS)-0833, 2021). A site's number counts its element's sites in the structure's order.", "Spin–orbit coupling is left out, which can move the gradients at and beside Pt and Au. In our tests it moved some heavy elements' by next to nothing, and Bi's in Bi₂Se₃ by over half.", "We haven't compared a gradient at Pt with measurement, so the known error doesn't cover it."], "caution": "Some of these results are doubtful; see the notes after them.", "values": {"sites": {"Ba1": {"Vzz_1e21_V_per_m2": -4.79, "asymmetry": 0.84, "isotope": "137Ba", "quadrupole_coupling_size_MHz": 27.3, "highest_NQR_line_MHz": 15.2}, "Ba2": {"Vzz_1e21_V_per_m2": 5.52, "asymmetry": 0.87, "isotope": "137Ba", "quadrupole_coupling_size_MHz": 31.5, "highest_NQR_line_MHz": 17.6}, "Ba3": {"Vzz_1e21_V_per_m2": 3.44, "asymmetry": 0.7, "isotope": "137Ba", "quadrupole_coupling_size_MHz": 19.7, "highest_NQR_line_MHz": 10.6}, "Pt": {"Vzz_1e21_V_per_m2": -6.73, "asymmetry": 0.74}, "Au": {"Vzz_1e21_V_per_m2": -11.5, "asymmetry": 0.03, "Vzz_axis": "at 77° to its shortest bond (to Ba)", "isotope": "197Au", "quadrupole_coupling_size_MHz": 153, "highest_NQR_line_MHz": 76.4}}}, "structure": {"cell": {"a": 7.922, "b": 8.458, "c": 13.659, "beta": 119.27}, "sites": [["Ba", "4e", 0.0682, 0.0648, 0.2369], ["Ba", "4e", 0.2603, 0.6908, 0.0885], ["Ba", "4e", 0.376, 0.1805, 0.062], ["Pt", "2a", 0, 0, 0], ["Au", "4e", 0.3294, 0.1075, 0.7806]], "relaxed_in": "r²SCAN", "starting_structure": "a calculated one from the Open Quantum Materials Database"}, "ground_state": {"method": "r²SCAN", "program": "dft", "energy_above_hull_meV_per_atom": 8, "magnetic_order": "none"}, "notes_on_the_results": {"notes": ["Among the atoms of Au, Vzz lies along 2 different directions.", "By Löwdin's projections in the DFT code, Au's d orbitals hold 9.72 electrons, and dxy + dx²−y² − (dxz + dyz)/2 − dz² is −0.02, with z along the axis of Vzz. These counts move charge from anions to cations, so they compare only between sites with like neighbours, and to about 0.03 electron. A positive imbalance makes Vzz more positive, but uneven p orbitals, which aren't counted, often outweigh it.", "The gradient at Pt is what is left of large parts that cancel.", "The gradient at Au is less sure than the known error says. Those of linear gold(I) were 11 to 38% too small, and those of square-planar gold(III) up to 1.9 mm/s off, most of all where the measured one is near zero.", "At Ba1, Ba2, Ba3 and Pt, a coarser mesh of k-points may change the gradient by up to a quarter, or by 0.04 × 10²¹ V/m² where it is small.", "Where the asymmetry is near 1, Vzz's sign and axis say little."]}, "run_times": {"this_property": ["r²SCAN single point with electric field gradients (18 atoms, 252 k-points): 2.1 min on 16 vCPUs (Intel Xeon).", "r²SCAN single point with electric field gradients on a coarser k-mesh as a check (18 atoms, 120 k-points): 4.0 min on 4 vCPUs (Intel Xeon).", "r²SCAN single point (18 atoms, 120 k-points): 63 s on 16 vCPUs (AMD EPYC).", "Together these used 67 vCPU-minutes."]}}